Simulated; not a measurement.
{"formula": "Ca2B2O5", "space_group": "P2_12_12_1", "property": "second-order optical susceptibility", "method": {"name": "r²SCAN perturbation theory to third order, for the electrons at low frequency with the ions held", "program": "The DFT code, with our own scripts for the figures over directions", "known_error": "In our tests on 17 crystals with gaps over 1.5 eV in r²SCAN, a main entry was typically 15% from the one measured with infrared light and at worst 3 times it, in NaNO₂, and small entries were far rougher."}, "notes": ["The response has local fields but no excitons, and keeps r²SCAN's own gap, which is about 5.4 eV on its k-mesh, though a mesh can miss the band edges.", "d is half of χ⁽²⁾, in Voigt's notation with x, y and z along a, b and c. Symmetry, and Kleinman's at low frequency, gives the entries that aren't listed, and all change sign in the inverted crystal.", "A powder's d is Kurtz and Perry's root mean square over orientations, which ignores phase matching. The largest d is a size, without its sign.", "Miller's ratio is the powder's d over the cube of the mean linear susceptibility.", "The remaining notes are on the crystal's structure and ground state.", "The gap in r²SCAN is typically 20 to 30% too narrow, by our tests."], "values": {"powder_d_pm_per_V": 0.07, "largest_d_with_pump_and_harmonic_polarised_alike_pm_per_V": 0.09, "light_polarised_for_that_d": "at θ = 55° from z and φ = 45° from x", "d_pm_per_V": {"d14": 0.08}, "refractive_indices_for_light_polarised": {"along a": 1.623, "along b": 1.679, "along c": 1.689}, "miller_ratio_pm_per_V": 0.012}, "structure": {"cell": {"a": 3.545, "b": 6.342, "c": 19.217}, "sites": [["Ca", "4a", 0.2045, 0.1988, 0.2893], ["Ca", "4a", 0.2027, 0.058, 0.5619], ["B", "4a", 0.1439, 0.4984, 0.5825], ["B", "4a", 0.1845, 0.2841, 0.8437], ["O", "4a", 0.0019, 0.2019, 0.9039], ["O", "4a", 0.1879, 0.5154, 0.3523], ["O", "4a", 0.2007, 0.4422, 0.5153], ["O", "4a", 0.2072, 0.3596, 0.635], ["O", "4a", 0.2094, 0.1745, 0.7832]], "relaxed_in": "r²SCAN", "starting_structure": "a measured one from the Crystallography Open Database"}, "ground_state": {"method": "r²SCAN", "program": "dft", "energy_above_hull_meV_per_atom": 0, "magnetic_order": "none"}, "run_times": {"this_property": ["r²SCAN DFPT Raman tensors and χ⁽²⁾ with their ground state (36 atoms, 15 k-points, 48-point k-mesh for the density and further k-points of its own for the field's response): 93 s on 16 vCPUs (AMD EPYC)."]}}